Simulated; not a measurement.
{"formula": "V3MnRh6", "space_group": "P2_1/m", "property": "relaxed structure and formation energy", "method": {"name": "r²SCAN", "program": "dft", "known_error": "On magnetic metals in our tests, it missed measured formation enthalpies by 0.08 eV per atom and volumes by 2% on average. Its competing phases and elements may have used any of our builds. Put on one zero, their energies agreed within 0.13 meV per atom in nine of ten, but about one magnetic run in fifty ended in another state."}, "notes": ["A learned potential took the relaxation's first steps, and DFT finished it. No distortion of lower symmetry was looked for, except any that an order of spins or orbitals brings, so the crystal may be unstable against one.", "The hull is built from a list of measured and predicted phases of these elements, in the same method. Most of those were relaxed by a learned potential and then loosely by DFT, which in a few left the potential's cell as it was.", "In our tests the cohesive energies of 22 transition metals missed by 0.4 eV per atom on average, and a compound carries its elements' errors in proportion.", "The states at the Fermi level are averaged over about 0.1 eV.", "A label such as V1 counts that element's sites, in the structure's order.", "The formation energy is relative to bcc V, antiferromagnetic δ-Mn (lower in r²SCAN than its usual form) and fcc Rh.", "Our list of phases has no other structure of this formula, so none was compared.", "r²SCAN can give a metal moments that are too large, or that the real one lacks, and can choose the wrong order."], "values": {"formation_energy_eV_per_atom": -0.405, "energy_above_hull_meV_per_atom": 39, "cohesive_energy_eV_per_atom": 5.39, "band_gap_eV": 0.0, "states_at_fermi_level_per_eV_per_atom": 0.66, "unenhanced_sommerfeld_coefficient_mJ_per_K2_per_mol_of_atoms": 1.56, "density_g_per_cm3": 10.09, "volume_Å3_per_atom": 13.58, "magnetic_order": "antiferromagnetic", "kind_of_order_is_decided_in_this_method": true, "net_moment_μB_per_formula_unit": 0.0, "dimensions_of_bonding": 3, "is_polar": false, "nearest_neighbours_Å": {"V–Rh": 2.57, "Mn–Rh": 2.63, "Rh–Rh": 2.64}, "neighbours": {"V1": "8 Rh at 2.59 to 2.68 Å, 3 V (1 at 2.72 and 2 at 2.75 Å) and 1 Mn at 2.86 Å [anticuboctahedron]", "V2": "11 Rh at 2.61 to 2.75 Å and 1 V at 2.72 Å [anticuboctahedron]", "V3": "9 Rh at 2.57 to 2.71 Å, 2 V at 2.75 Å and 1 Mn at 2.87 Å [anticuboctahedron]", "Mn": "8 Rh at 2.63 to 2.67 Å, 2 Mn at 2.71 Å and 2 V at 2.86 and 2.87 Å [anticuboctahedron]", "Rh1": "4 V (2 at 2.63, 1 at 2.70 and 1 at 2.71 Å), 3 Mn (1 at 2.63 and 2 at 2.65 Å) and 5 Rh at 2.71 to 2.85 Å [anticuboctahedron]", "Rh2": "4 V (1 at 2.59, 2 at 2.65 and 1 at 2.67 Å), 3 Mn (2 at 2.63 and 1 at 2.67 Å) and 5 Rh at 2.73 to 2.85 Å [anticuboctahedron]", "Rh3": "5 V at 2.57 to 2.70 Å, 6 Rh at 2.64 to 2.76 Å and 1 Mn at 2.64 Å [anticuboctahedron]", "Rh4": "8 Rh at 2.64 to 2.78 Å and 4 V (1 at 2.65, 1 at 2.67 and 2 at 2.69 Å) [anticuboctahedron]", "Rh5": "4 V (2 at 2.61, 1 at 2.64 and 1 at 2.73 Å), 1 Mn at 2.63 Å and 7 Rh at 2.66 to 2.76 Å [anticuboctahedron]", "Rh6": "7 V at 2.59 to 2.75 Å and 5 Rh at 2.66 to 2.73 Å [anticuboctahedron]"}, "lowest_mixture_of_other_formulas": [{"formula": "VRh3", "space_group": "P6_3/mmc", "share_of_atoms": 0.4, "formation_energy_eV_per_atom": -0.424, "structure_is_from": "the Materials Project"}, {"formula": "VRh", "space_group": "Cmmm", "share_of_atoms": 0.333, "formation_energy_eV_per_atom": -0.442, "structure_is_from": "the Materials Project"}, {"formula": "VMn3Rh4", "space_group": "Cmcm", "share_of_atoms": 0.267, "formation_energy_eV_per_atom": -0.476, "structure_is_from": "our own calculations"}], "energy_above_that_mixture_meV_per_atom": 39}, "structure": {"cell": {"a": 7.186, "b": 4.291, "c": 9.438, "beta": 111.04}, "sites": [["V", "2e", 0.0972, 0.25, 0.2207], ["V", "2e", 0.2978, 0.25, 0.0255], ["V", "2e", 0.6746, 0.25, 0.6324], ["Mn", "2e", 0.8909, 0.25, 0.429], ["Rh", "2e", 0.0781, 0.25, 0.7256], ["Rh", "2e", 0.2881, 0.25, 0.5205], ["Rh", "2e", 0.4971, 0.25, 0.3285], ["Rh", "2e", 0.492, 0.25, 0.8313], ["Rh", "2e", 0.7049, 0.25, 0.1325], ["Rh", "2e", 0.8891, 0.25, 0.9296]], "relaxed_in": "r²SCAN", "before_relaxation": {"source": "a calculated one from the Alexandria database", "space_group": "P2_1/m", "cell": {"a": 7.205, "b": 4.333, "c": 9.411, "beta": 110.22}, "sites": [["V", "2e", 0.0902, 0.25, 0.2308], ["V", "2e", 0.2973, 0.25, 0.0288], ["V", "2e", 0.6828, 0.25, 0.6311], ["Mn", "2e", 0.8953, 0.25, 0.4291], ["Rh", "2e", 0.0825, 0.25, 0.7242], ["Rh", "2e", 0.2873, 0.25, 0.5244], ["Rh", "2e", 0.4944, 0.25, 0.3291], ["Rh", "2e", 0.4957, 0.25, 0.8325], ["Rh", "2e", 0.7044, 0.25, 0.134], ["Rh", "2e", 0.8913, 0.25, 0.9278]]}}, "notes_on_the_results": {"notes": ["The VRh₃ in the mixture lies 9 meV per atom below a measured form, which is in space group Pm-3m (COD 1523066)."]}, "run_times": {"relaxation_and_ground_state": ["The learned potential PET-OMat, first guess at the structure, which DFT may not use (20 atoms): 10 s on 4 vCPUs (AMD EPYC).", "r²SCAN single point (20 atoms, 36 k-points, spin-polarised): 55 s on 4 vCPUs (Intel Xeon).", "r²SCAN single point, 18 runs (spin-polarised): from 20 s (20 atoms, 192 k-points, light settings) to 4.8 min (40 atoms, 96 k-points, light settings) on 16 vCPUs, summing to 22 min.", "r²SCAN relaxation (20 atoms, 144 k-points, spin-polarised, 10 steps): 14 min on 16 vCPUs (Intel Xeon).", "r²SCAN relaxation, 2 runs (spin-polarised): 82 s (20 atoms, 144 k-points, 7 steps) and 3.8 min (40 atoms, 72 k-points, 6 steps) on 16 vCPUs (Intel Xeon).", "r²SCAN single point with band energies (40 atoms, 168 k-points, bands at 118 k-points, spin-polarised): 7.5 min on 16 vCPUs (Intel Xeon).", "Together these used 13 vCPU-hours."]}}